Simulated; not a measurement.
{"formula": "CoNi15Zn4", "space_group": "P4/mmm", "property": "magnetic ground state among collinear orders", "method": {"name": "r²SCAN", "program": "dft", "known_error": "On metals of V to Ni other than oxides and halides in our tests, it told rightly whether a magnet has a net moment or is an antiferromagnet in 82 of 96, made strong magnets' net moments 14% too large on average, and gave moments to 13 of 22 that have no magnetic order. Its competing phases and elements may have used any of our builds. Put on one zero, their energies agreed within 0.13 meV per atom in nine of ten, but about one magnetic run in fifty ended in another state."}, "notes": ["The moments are spins alone, and a site's is that within a sphere whose radius is about 0.4 of its atom's shortest bond.", "A label such as Ni1 counts that element's sites, in the structure's order.", "Moments that are too large can reverse the polarisation's sign, as they do in iron.", "r²SCAN puts the magnetic metals Cr, Fe and Co too low in energy beside many of their compounds, so one that has been made can seem unstable, most of all where that element is among its competing phases.", "In our tests r²SCAN made most magnetic metals' net moments too large, a few by over half. A weak moment can be several times too large, and even a large one may not be real."], "caution": "Some of these results are doubtful; see the notes after them.", "values": {"magnetic_order": "ferromagnetic", "kind_of_order_is_decided_in_this_method": true, "net_moment_μB_per_formula_unit": 10.07, "magnetisation_T": 0.54, "site_moments_μB": {"Co": 2.16, "Ni1": 0.78, "Ni2": 0.52, "Ni3": 0.54, "Ni4": 0.52, "Ni5": 0.72, "Ni6": 0.53, "Zn1": -0.03}, "spin_polarisation_at_fermi_level_percent": -55, "list_of_orders": [{"order": "parallel spins", "energy_meV_per_magnetic_atom": 0}, {"order": "spins opposed in none of the Co–Ni5 pairs at 2.45 Å, none of the Co–Co pairs at 3.52 Å and all of the Ni5–Ni5 pairs at 14.24 Å", "energy_meV_per_magnetic_atom": 7.4}, {"order": "parallel spins on Co, Ni1 and Ni5 with Ni2 and Ni4 opposed", "energy_meV_per_magnetic_atom": 14.9}]}, "structure": {"cell": {"a": 3.52, "c": 17.643}, "sites": [["Co", "1a", 0, 0, 0], ["Ni", "1c", 0.5, 0.5, 0], ["Ni", "2e", 0, 0.5, 0.5], ["Ni", "2h", 0.5, 0.5, 0.1981], ["Ni", "2h", 0.5, 0.5, 0.3995], ["Ni", "4i", 0, 0.5, 0.0964], ["Ni", "4i", 0, 0.5, 0.2988], ["Zn", "2g", 0, 0, 0.1988], ["Zn", "2g", 0, 0, 0.3995]], "relaxed_in": "r²SCAN", "starting_structure": "a calculated one from the Alexandria database"}, "ground_state": {"method": "r²SCAN", "program": "dft", "energy_above_hull_meV_per_atom": 16}, "notes_on_the_results": {"notes": ["By their coarse meshes of k-points, the list's energies can be several meV off.", "The polarisation is averaged over about 0.1 eV, and is negative since it favours the minority spin.", "This is the lowest state found from 12 collinear starts (one more did not converge). The list's distances and energies, per Co or Ni atom, are from rougher runs with fewer k-points, on the structure relaxed from parallel spins. With the two compared states relaxed and with the full k-points, the best other state lies 6.5 meV per Co or Ni atom higher. The list leaves out further states, from +19.0 up."]}}